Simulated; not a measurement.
{"formula": "BaCa3Si10O6N12", "space_group": "P1", "property": "Seebeck coefficient against doping and temperature", "of": {"carriers": "holes"}, "method": {"name": "Boltzmann equation at a constant relaxation time, on HSE06's bands with spin–orbit coupling, as our own script fitted them to its levels and r²SCAN's", "program": "The DFT code and BoltzTraP2 26.3.1", "known_error": "In our only tests with gaps over 1 eV in r²SCAN, on three oxides and TiCoSb, whose gaps reach 2.2 eV, it fell short of all 14 measured coefficients, typically by a third. Our checks add no k-points between the lines that a note describes, so a value can occasionally be off by several times what they show, above all where many bands cross near an edge, as in a supercell."}, "notes": ["Each mass is that of one parabolic band with as many holes and the same conductivity or Seebeck coefficient.", "While one sign of carrier conducts, the coefficient depends on how the relaxation time changes with energy, and not on its length. The second set of values has scattering in proportion to the density of states, which in doped crystals missed measurements by more, nearly always falling short, and sometimes had the wrong sign.", "The highest power factor is sought among the dopings of 10¹⁷ to 10²¹ per cm³ that give the coefficient the carriers' own sign, and leave the Fermi level within 0.5 eV of the gap.", "Doping only moves the Fermi level in the static crystal's bands, which is crude at 10²¹ per cm³. Phonon drag and polarons are left out, and whether the crystal can be so doped or so heated isn't calculated.", "The remaining notes are on the crystal's structure and ground state.", "The gap in r²SCAN is typically 20 to 30% too narrow, by our tests."], "caution": "Some of these results are doubtful; see the notes after them.", "values": {"net_doping_per_cm3": [1e+18, 1e+19, 1e+20, 1e+21], "seebeck_coefficient_microvolt_per_K": {"300 K": [604, 405, 208, 58], "600 K": [679, 480, 284, 105], "900 K": [722, 524, 326, 136]}, "seebeck_coefficient_with_scattering_by_density_of_states_microvolt_per_K": {"300 K": [582, 384, 184, -1], "600 K": [640, 442, 244, 63], "900 K": [685, 487, 289, 103]}, "seebeck_coefficient_by_axis_microvolt_per_K": {"best conducting": {"300 K": [606, 408, 212, 57], "600 K": [678, 480, 283, 99], "900 K": [716, 517, 319, 125]}, "second": {"300 K": [589, 390, 191, 54], "600 K": [678, 480, 286, 138], "900 K": [754, 556, 361, 192]}, "third": {"300 K": [null, null, null, null], "600 K": [null, null, null, null], "900 K": [null, null, null, null]}}, "conductivity_over_relaxation_time_1e18_per_ohm_m_s": {"300 K": [0.014, 0.14, 1.3, 8.8], "600 K": [0.01, 0.1, 0.97, 7.2], "900 K": [0.0076, 0.076, 0.74, 5.9]}, "conductivity_over_relaxation_time_by_axis_1e18_per_ohm_m_s": {"best conducting": {"300 K": [0.034, 0.34, 3.3, 23], "600 K": [0.025, 0.25, 2.5, 18], "900 K": [0.019, 0.19, 1.8, 15]}, "second": {"300 K": [0.0067, 0.067, 0.64, 3.0], "600 K": [0.0045, 0.045, 0.43, 3.1], "900 K": [0.0037, 0.036, 0.36, 3.1]}, "third": {"300 K": [null, null, null, null], "600 K": [null, null, null, null], "900 K": [null, null, null, null]}}, "fermi_level_below_the_valence_band_top_eV": {"300 K": [-0.13, -0.07, 0.0, 0.12], "600 K": [-0.31, -0.19, -0.06, 0.09], "900 K": [-0.51, -0.33, -0.15, 0.06]}, "conductivity_mass_in_electron_masses": {"300 K": [2.1, 2.1, 2.1, 3.2], "600 K": [2.8, 2.8, 2.9, 3.9], "900 K": [3.7, 3.7, 3.8, 4.7]}, "seebeck_mass_in_electron_masses": {"300 K": [2.3, 2.3, 2.2, 2.0], "600 K": [2.1, 2.1, 2.1, 1.9], "900 K": [2.0, 2.0, 1.9, 1.8]}, "highest_power_factor_over_relaxation_time_1e10_W_per_m_K2_s": {"300 K": 6.0, "600 K": 10, "900 K": 12}, "doping_at_that_power_factor_per_cm3": {"300 K": 2e+20, "600 K": 4e+20, "900 K": 5e+20}, "seebeck_coefficient_at_that_power_factor_microvolt_per_K": {"300 K": 171, "600 K": 177, "900 K": 185}, "gap_of_these_bands_eV": 4.64}, "structure": {"cell": {"a": 4.841, "b": 7.093, "c": 12.474, "alpha": 73.11, "beta": 84.8, "gamma": 70.55}, "sites": [["Ba", "1a", 0.0068, 0.0006, 0.0006], ["Ca", "1a", 0.242, 0.5839, 0.5282], ["Ca", "1a", 0.5961, 0.9045, 0.5269], ["Ca", "1a", 0.9112, 0.2688, 0.4844], ["Si", "1a", 0.092, 0.6381, 0.2512], ["Si", "1a", 0.0998, 0.9005, 0.7291], ["Si", "1a", 0.2813, 0.316, 0.1203], ["Si", "1a", 0.2917, 0.4474, 0.8629], ["Si", "1a", 0.4733, 0.8647, 0.2696], ["Si", "1a", 0.4804, 0.151, 0.7097], ["Si", "1a", 0.6568, 0.5675, 0.1193], ["Si", "1a", 0.6676, 0.6975, 0.8622], ["Si", "1a", 0.8533, 0.1107, 0.2515], ["Si", "1a", 0.8602, 0.3809, 0.7306], ["O", "1a", 0.091, 0.8928, 0.5996], ["O", "1a", 0.0913, 0.5083, 0.3804], ["O", "1a", 0.4345, 0.7938, 0.4035], ["O", "1a", 0.4343, 0.2217, 0.5737], ["O", "1a", 0.775, 0.1112, 0.3797], ["O", "1a", 0.7777, 0.5247, 0.6017], ["N", "1a", 0.0171, 0.532, 0.1528], ["N", "1a", 0.0267, 0.6979, 0.8271], ["N", "1a", 0.2104, 0.1022, 0.2149], ["N", "1a", 0.2241, 0.3403, 0.7592], ["N", "1a", 0.2614, 0.2997, 0.9897], ["N", "1a", 0.419, 0.6869, 0.2119], ["N", "1a", 0.4397, 0.9093, 0.7579], ["N", "1a", 0.5575, 0.7187, 0.9885], ["N", "1a", 0.6349, 0.481, 0.8286], ["N", "1a", 0.6251, 0.3173, 0.1519], ["N", "1a", 0.8176, 0.8844, 0.2308], ["N", "1a", 0.8315, 0.1348, 0.7405]], "relaxed_in": "r²SCAN", "starting_structure": "a calculated one from the Materials Project"}, "ground_state": {"method": "r²SCAN", "program": "dft", "energy_above_hull_meV_per_atom": 4, "magnetic_order": "none"}, "notes_on_the_results": {"notes": ["The bands are r²SCAN's, corrected by a fit to HSE06's own levels at 52 k-points. Near the edges the fit misses a point that is left out of it by about 4 meV, on average.", "The bands have a gap of 4.64 eV, against a gap of 3.63 eV in r²SCAN with spin–orbit coupling.", "Within 0.3 eV of their top, the valence bands have maxima at the zone-boundary point k = (0, 0.5, 0) (one valley), at the zone-boundary point k = (0.5, 0, 0) (one valley, 0.27 eV lower) and at the zone-boundary point k = (0.5, 0.5, 0) (one valley, 0.29 eV lower). Here k is in the reciprocal axes of the conventional cell. Valleys with a barrier of under 15 meV between them count as one. Where two bands cross, the interpolation can make the crossing look like a valley.", "The sums count the calculated bands' states within 1.2 eV of the band edges, with BoltzTraP2's limit on the Fermi function's argument (fd._FD_XMAX) set to 60. For the second set, our script finds the mean squared velocity at each energy in bins of 0.005 meV, on up to eight randomly shifted k-meshes.", "BoltzTraP2 interpolated the bands from 1,067 k-points that symmetry leaves distinct, and misses further points near the edges by about 1 meV. The crystal's lattice planes lie up to 11.9 Å apart, so each k-point near a band edge was put on a line of 16 across the zone, at right angles to those planes. As a check, the sums were repeated with lines of half as many, and with a Fourier series that is smoother from one line to the next, each time with other random shifts. That changes the given tables of Seebeck coefficients and conductivities by 2% or less, with a coefficient's size taken as at least 86 μV/K and at most 500. The values along an axis are null wherever it conducts under 2% as well as the best, since the fit's errors of a few meV can exceed the bands' own dispersion along it.", "The values without an axis are for grains of all orientations side by side. In so low a symmetry the axes are the conductivity's principal ones, which are found anew at each doping and temperature. It can conduct under 5% as well along the third as it does at best, so the coefficient there is of little use."]}, "run_times": {"this_property": ["r²SCAN+SOC single point with band energies, 6 runs (32 atoms, 24 k-points): from 21 s (bands at 10 k-points) to 3.1 min (bands at 63 k-points) on 16 vCPUs, summing to 7.8 min.", "Gaussian-process model of a hybrid's correction to the bands, 4 runs: 2 to 3 s each on 4 vCPUs (Intel Xeon), summing to 9 s.", "HSE06+SOC single point with band energies, 6 runs (32 atoms, 16 k-points, light settings): from 86 s to 5.2 min (both of those: bands at 6 k-points) on 32 vCPUs, summing to 15 min.", "r²SCAN+SOC single point with band energies, 10 runs (32 atoms, 24 k-points): from 4.0 min to 16 min (both of those: bands at 85 k-points) on 16 vCPUs (Intel Xeon), summing to 68 min.", "BoltzTraP2, band interpolation and Boltzmann transport, 3 runs (32 atoms, 18 bands): from 27 s (535 irreducible k-points) to 47 s (1,067 irreducible k-points) on 4 vCPUs (AMD EPYC), summing to 1.8 min.", "BoltzTraP2, band interpolation and search for valleys (32 atoms, 18 bands, 219 irreducible k-points): 5 s on 4 vCPUs (AMD EPYC).", "Together these used 28 vCPU-hours."]}}